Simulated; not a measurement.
{"formula": "CsCdNpI6", "space_group": "C2", "property": "relaxed structure and formation energy", "method": {"name": "r²SCAN+U (U = 1 eV on Np)", "program": "dft", "known_error": "On 18 oxides and halides of Np and Pu in our tests, each left out of the fit of its elements' energies, it missed measured formation enthalpies by 0.04 eV per atom on average, but, partly against estimated enthalpies, it put some halides 0.05 to 0.27 too low."}, "notes": ["A learned potential took the relaxation's first steps, and DFT finished it. No distortion of lower symmetry was looked for, except any that an order of spins or orbitals brings, so the crystal may be unstable against one.", "The values with spin–orbit coupling rest on a further run, with no atom moved and the spins started along c. All the others leave it out.", "The hull is built from a list of measured and predicted phases of these elements, in the same method. Most of those were relaxed by a learned potential and then loosely by DFT, which in a few left the potential's cell as it was.", "The energies of the metals with a U, and of O₂, F₂ and Cl₂, each have a shift that is fitted to measured formation enthalpies.", "In our tests on halides, partly against estimated enthalpies, the method favoured trivalent Np too much, by up to 0.25 eV per atom, which bears on the energy above the hull.", "A label such as I1 counts that element's sites, in the structure's order.", "The formation energy is relative to bcc Cs, hcp Cd, Np's fitted energy and solid I₂.", "Our list of phases has no other structure of this formula, so none was compared.", "The moments on neptunium are the spins alone, without the orbital moment, which opposes the spin and is usually as large or larger. The real moments on neptunium, and their order, may be quite different, or they may vanish.", "Neptunium has no stable isotope, so this crystal is radioactive.", "The formation energy isn't corrected for spin–orbit coupling.", "In our tests on NpO₂ and PuO₂, the gap in r²SCAN+U was 0.9 to 1.4 eV too narrow (against the measured gaps in McCleskey et al., J. Appl. Phys. 113, 013515, 2013).", "With spin–orbit coupling a gap in r²SCAN+U is usually too narrow, so it needn't be nearer the real one than the gap without.", "r²SCAN+U can choose the wrong magnetic order, or give one to a crystal that really has none."], "caution": "Some of these results are doubtful; see the notes after them.", "structure": {"cell": {"a": 7.979, "b": 13.605, "c": 8.685, "beta": 89.87}, "sites": [["Cs", "2a", 0, 0, 0], ["Cd", "2b", 0, 0.6662, 0.5], ["Np", "2b", 0, 0.3322, 0.5], ["I", "4c", 0.136, 0.5049, 0.2956], ["I", "4c", 0.1754, 0.8152, 0.2986], ["I", "4c", 0.1963, 0.1805, 0.2947]], "relaxed_in": "r²SCAN+U (U = 1 eV on Np)", "before_relaxation": {"source": "a calculated one from the Alexandria database", "space_group": "C2", "cell": {"a": 8.102, "b": 13.777, "c": 8.538, "beta": 90.09}, "sites": [["Cs", "2a", 0, 0, 0], ["Cd", "2b", 0, 0.6654, 0.5], ["Np", "2b", 0, 0.3324, 0.5], ["I", "4c", 0.1262, 0.5016, 0.29], ["I", "4c", 0.1834, 0.8112, 0.2949], ["I", "4c", 0.1976, 0.1857, 0.2924]]}}, "values": {"formation_energy_eV_per_atom": -1.272, "energy_above_hull_meV_per_atom": 31, "band_gap_eV": 2.31, "gap_is_direct": true, "least_direct_gap_eV": 2.31, "density_g_per_cm3": 4.38, "volume_Å3_per_atom": 52.38, "magnetic_order": "ferromagnetic", "kind_of_order_is_decided_in_this_method": false, "net_moment_μB_per_formula_unit": 4.0, "band_gap_with_spin_orbit_eV": 1.96, "dimensions_of_bonding": 3, "is_polar": true, "nearest_neighbours_Å": {"Cd–I": 3.02, "Np–I": 3.14, "Cs–I": 3.87}, "neighbours": {"Cs": "6 I (2 at 3.87 and 4 at 3.88 Å) [CsI₆ octahedron, angles 80 to 101°]", "Cd": "6 I at 3.02 Å [CdI₆ octahedron, angles 86 to 96°]", "Np": "6 I at 3.14 Å [NpI₆ octahedron, angles 82 to 98°]", "I1": "1 Cd at 3.02 Å, 1 Np at 3.14 Å and 1 Cs at 3.87 Å", "I2": "1 Cd at 3.02 Å, 1 Np at 3.14 Å and 1 Cs at 3.88 Å", "I3": "1 Cd at 3.02 Å, 1 Np at 3.14 Å and 1 Cs at 3.88 Å"}, "lowest_mixture_of_other_formulas": [{"formula": "Cs2NpI5", "space_group": "Pnma", "share_of_atoms": 0.444, "formation_energy_eV_per_atom": -1.659, "structure_is_by_analogy": true}, {"formula": "CdI2", "space_group": "P6_3mc", "share_of_atoms": 0.333, "formation_energy_eV_per_atom": -0.728, "structure_is_from": "the Materials Project"}, {"formula": "NpI3", "space_group": "Cmcm", "share_of_atoms": 0.222, "formation_energy_eV_per_atom": -1.453, "structure_is_from": "the Materials Project"}], "energy_above_that_mixture_meV_per_atom": 31}, "notes_on_the_results": {"notes": ["Through its 6 I, Cd shares edges with 3 Np. Through its 6 I, Np shares edges with 3 Cd. That count leaves out Cs.", "The magnetic order is undecided, since the lowest states are too close to rank with confidence. The spins lie 7.9 Å or more apart and hardly couple, so they would be paramagnetic at all but the lowest temperatures.", "Occupations of the f shells' natural orbitals, out of 1 for each spin, with U = 1 eV on Np: Np, majority 1.00 × 4, 0.04 × 2, 0.01 and minority 0.03 × 3, 0.01 × 3, 0.00. These 5f orbitals are found without spin–orbit coupling, which would mix them, so the real states are combinations of them.", "The electrons with a U may settle in several states, and this is the lowest that a search found in this cell. An order of f orbitals can distort a crystal far more here than it really does.", "The band gap is direct, at Γ. Both edges of the gap belong to the majority spin."]}, "run_times": {"relaxation_and_ground_state": ["The learned potential PET-OMat, first guess at the structure, which DFT may not use (9 atoms): 8 s on 4 vCPUs (Intel Xeon).", "r²SCAN+U single point, 14 runs (spin-polarised): from 44 s (9 atoms, 12 k-points, light settings) to 5.2 min (9 atoms, 3×3×3 k-mesh) on 4 vCPUs (Intel Xeon), summing to 28 min.", "r²SCAN+U single point, 4 runs (spin-polarised, light settings): from 37 s (18 atoms, 12 k-points) to 3.1 min (36 atoms, 12 k-points) on 16 vCPUs (Intel Xeon), summing to 5.8 min.", "r²SCAN+U search for the lowest filling of the orbitals, 2 runs (9 atoms, 8 k-points, spin-polarised, light settings): 59 s to 1.9 min each on 4 vCPUs (Intel Xeon).", "r²SCAN+U relaxation, 4 runs (spin-polarised): from 3.6 min (9 atoms, 96 k-points, 2 steps) to 12 min (36 atoms, 24 k-points, 2 steps) on 16 vCPUs (Intel Xeon), summing to 29 min.", "r²SCAN+U single point with band energies, 2 runs (9 atoms, 96 k-points, spin-polarised): 2.6 min (bands at 64 k-points) and 2.9 min (bands at 5 k-points) on 16 vCPUs (Intel Xeon).", "r²SCAN+U single point with band energies (9 atoms, 18 k-points, bands at 11 k-points, spin-polarised): 2.8 min on 4 vCPUs (Intel Xeon).", "r²SCAN+U+SOC single point with band energies, 2 runs (9 atoms, 18 k-points): 4.4 min (bands at 11 k-points) and 27 min (with a search for the band edges over many further k-points) on 16 vCPUs (Intel Xeon).", "Together these used 21 vCPU-hours."]}}